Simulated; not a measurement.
{"formula": "Ba6NiPdAu2", "space_group": "R3", "property": "plasma frequency and Fermi velocity", "method": {"name": "r²SCAN", "program": "The DFT code and BoltzTraP2 26.3.1", "known_error": "In our tests on 28 metals, its plasma frequencies missed the measured ones by 13% in the median and were mostly too high, most of all in the magnets Fe and FeSn, at 1.7 and 2.6 times the measured."}, "notes": ["BoltzTraP2 interpolated the bands from 2036 irreducible k-points. The sums over the Fermi surface are at 300 K, without spin–orbit coupling. The plasma frequency is Drude's, unscreened. All electrons are taken to have one mean free path λ, which isn't calculated. Correlations that make electrons heavier are left out."], "structure": {"cell": {"a": 7.995, "c": 22.389}, "sites": [["Ba", "9b", 0.0014, 0.3572, 0], ["Ba", "9b", 0.0103, 0.6494, 0.4983], ["Ni", "3a", 0, 0, 0.7455], ["Pd", "3a", 0, 0, 0.2458], ["Au", "3a", 0, 0, 0.4248], ["Au", "3a", 0, 0, 0.9262]], "relaxed_in": "r²SCAN", "starting_structure": "a calculated one from the Alexandria database"}, "values": {"plasma_frequency_eV": 1.62, "rms_fermi_velocity_1e5_m_per_s": 3.03, "resistivity_times_mean_free_path_1e-16_ohm_m2": 60.8, "lowest_plasma_frequency_eV": 1.54, "highest_plasma_frequency_eV": 1.78, "resistivity_times_mean_free_path_along_best_axis_1e-16_ohm_m2": 53.1, "resistivity_times_mean_free_path_along_worst_axis_1e-16_ohm_m2": 65.6}, "ground_state": {"method": "r²SCAN", "program": "dft", "energy_above_hull_meV_per_atom": 87, "magnetic_order": "none"}, "notes_on_the_results": {"notes": ["The plasma frequency is 1.54 eV in the ab plane and 1.78 along c, with a root mean square of 1.62. On their own k-mesh, these sums have 0.45 states per eV and atom at the Fermi level.", "The resistivity times λ is 65.6 × 10⁻¹⁶ Ω m² in the ab plane and 53.1 along c, with a harmonic mean of 60.8."]}, "run_times": {"this_property": ["r²SCAN single point with band energies, 10 runs (10 atoms, 5×5×5 k-mesh): from 16 s (bands at 40 k-points) to 96 s (bands at 1,018 k-points) on 16 vCPUs (AMD EPYC), summing to 9.1 min.", "BoltzTraP2, band interpolation and Boltzmann transport, 5 runs (10 atoms, 6 bands): from 2 s (40 irreducible k-points) to 18 s (2,036 irreducible k-points) on 4 vCPUs, summing to 28 s.", "Together these used 2.5 vCPU-hours."]}}